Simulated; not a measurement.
{"material": "amorphous Sb₃₃Ge₃₂Te₃₅", "nominal_atomic_percent": {"Ge": 32.0, "Sb": 33.0, "Te": 35.0}, "how_its_cells_were_made": "A learned potential (a NEP) cooled 6 melts of about 100 atoms (starting temperature 1200 K) at 0.7 K/ps, under 0.3 GPa, and another, PET-MAD, annealed them. VASP, in r²SCAN+rVV10 without spin, then relaxed each glass's atoms and volume at 0 K. The melts were cooled under a load, which was chosen to bring six trial glasses near their measured densities. So fast a quench leaves more disorder than a real glass has, and the composition may really crystallise or unmix.", "cell": "Number 6 of 6. One cell's values scatter about the glass's.", "atoms_in_the_cell": {"Ge": 33, "Sb": 34, "Te": 36}, "structure": {"method": "A learned potential's quench, last relaxed in r²SCAN+rVV10 by our DFT code.", "cubic_cell_side_angstrom": 14.815, "positions_angstrom": {"Ge": [[12.47, 9.02, 0.68], [8.23, 2.57, 7.89], [3.27, 14.17, 4.9], [7.01, 12.37, 1.14], [11.49, 5.95, 13.63], [2.27, 1.31, 10.18], [14.69, 9.0, 11.73], [11.38, 3.26, 1.39], [10.27, 7.6, 9.52], [10.21, 1.19, 7.4], [11.82, 1.01, 9.21], [8.87, 2.68, 4.23], [3.85, 14.46, 1.0], [13.32, 1.88, 1.96], [0.22, 6.89, 4.53], [13.77, 4.47, 6.96], [3.52, 4.69, 10.29], [7.99, 8.39, 10.13], [10.25, 14.49, 0.22], [7.33, 7.88, 13.55], [5.72, 9.43, 3.18], [12.23, 11.12, 9.54], [9.55, 11.41, 3.51], [7.92, 5.27, 1.02], [8.94, 8.41, 5.94], [3.84, 1.28, 8.29], [11.69, 7.29, 11.56], [6.14, 8.7, 8.43], [6.52, 14.07, 10.18], [0.52, 14.4, 10.16], [10.95, 2.65, 5.56], [11.57, 3.49, 13.78], [1.89, 12.25, 10.2]], "Sb": [[14.68, 12.3, 4.61], [3.0, 4.31, 6.01], [9.41, 5.16, 8.54], [11.2, 5.26, 6.24], [9.34, 2.98, 12.48], [13.94, 0.29, 12.36], [9.26, 1.67, 1.78], [0.81, 10.02, 2.97], [11.27, 5.71, 2.58], [0.47, 3.18, 0.47], [4.38, 7.19, 3.74], [5.03, 10.8, 11.89], [13.81, 3.18, 12.3], [1.8, 9.17, 13.61], [5.33, 10.33, 0.72], [1.86, 6.78, 2.34], [5.55, 4.38, 4.59], [5.03, 10.98, 5.28], [9.12, 0.12, 12.63], [13.1, 1.32, 4.6], [14.01, 0.18, 7.92], [4.2, 8.02, 12.39], [3.66, 1.26, 12.42], [7.45, 2.89, 14.7], [4.76, 3.49, 1.9], [2.05, 3.87, 2.84], [12.65, 12.56, 7.24], [4.44, 4.04, 12.75], [11.2, 13.88, 10.97], [10.03, 13.51, 6.51], [9.67, 7.18, 0.31], [6.74, 1.89, 5.67], [1.52, 0.62, 14.26], [8.61, 5.26, 3.62]], "Te": [[12.26, 9.69, 12.7], [3.39, 7.24, 9.79], [5.01, 0.84, 3.14], [11.98, 3.5, 10.03], [9.61, 11.9, 0.68], [2.21, 11.93, 12.85], [6.98, 1.94, 10.15], [3.45, 8.71, 6.02], [12.78, 14.36, 0.76], [7.2, 6.51, 7.04], [7.45, 10.53, 6.84], [7.5, 6.16, 11.46], [5.54, 6.34, 0.76], [13.9, 4.52, 4.18], [6.06, 14.12, 14.3], [11.59, 9.1, 7.84], [8.9, 12.9, 9.41], [13.72, 6.67, 0.08], [11.37, 14.04, 3.93], [14.11, 6.67, 10.73], [3.32, 11.99, 1.92], [2.13, 5.31, 13.57], [4.16, 10.81, 9.21], [8.07, 10.15, 12.06], [8.28, 8.85, 3.24], [5.37, 14.11, 7.67], [2.21, 1.56, 6.22], [1.77, 12.36, 6.65], [0.14, 10.37, 9.46], [14.37, 10.94, 0.64], [1.23, 14.32, 3.11], [13.27, 8.75, 3.97], [7.36, 13.0, 3.67], [1.23, 3.62, 9.63], [0.33, 6.84, 7.15], [4.97, 3.74, 8.18]]}}, "density": {"method": "The volume that VASP's r²SCAN+rVV10 gave after the learned potential's quench.", "known_error": "It was about 4% under the measured density in 32 chalcogenide glasses and films.", "g_per_cm3": 5.68}, "thermal_conductivity": {"method": "Calculated by the harmonic theory of Allen and Feldman, in r²SCAN+rVV10 without spin, by our plane-wave PAW DFT code. That relaxed the cell's atoms again at its volume, to 0.003 eV/Å, and found its force constants by perturbation theory, at 300 eV and Γ. They were interpolated to 4×4×4 wavevectors. The long-ranged forces of the Born charges are left out in this cell, where the filled and empty levels at that k-point, which may be a defect's, lie within 0.5 eV, and the levels there are smeared by 0.05 eV. A mode's diffusivity sums its couplings to the others by the heat flux, and we gave that sum's delta function a Gaussian's standard deviation of 0.3 meV, which is four spacings of the lower half of the modes. The modes have Bose–Einstein statistics, and the structure is frozen at every temperature. Anharmonicity, the long free paths of sound waves, any electrons' heat and a film's interfaces are left out.", "known_error": "It usually reads low, and it failed its check on changes. For about 35 chalcogenide glasses and films at room temperature, it gave a median of about 0.75 of the measured value, and 0.6 to 1.15 for eight in ten. Most bulk selenides read about 0.7, as did Ge₂Sb₂Te₅, the best-measured film, while one laboratory's films and two Te-rich glasses mostly read high. It followed the changes among bulk Ge–Ga–Se glasses, but among like tellurides it did worse than assuming none. Other temperatures are unchecked, and many such glasses soften or crystallise below 600 K.", "at_300_k_w_per_m_k": 0.149, "along_x_y_and_z_at_300_k_w_per_m_k": [0.156, 0.136, 0.153], "by_temperature_w_per_m_k": {"100 K": 0.139, "150 K": 0.145, "200 K": 0.147, "250 K": 0.148, "300 K": 0.149, "400 K": 0.149, "500 K": 0.149, "600 K": 0.15}}, "run_times": ["r²SCAN+rVV10 relaxation, perturbation theory and Allen–Feldman sums in our DFT code (103 atoms): 2,935 s on 16 vCPUs (AMD EPYC)."]}